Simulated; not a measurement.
{"film": "amorphous In–Ga–Zn oxide (In:Ga:Zn = 3:1:2)", "defect": "one H in an oxygen vacancy", "method": "Plane-wave PAW DFT in VASP 6.6.1, with the potentials In_d, Ga_d_GW, Zn, O and H, at 450 eV, in a periodic amorphous cell of about 72 metal atoms, made self-consistent at the one k-point (¼, ¼, ¼). Each run begins with a rough one in PBEsol, which in a charged cell gives a BRMIX warning, as it starts from neutral atoms. Every run is a single point at a structure that r²SCAN relaxed in our DFT code, in a cell that a learned potential had quenched. A defect's structure is a minimum from a search about one site. It needn't be the lowest there, nor its charge the stable one. The cell has one defect for about 100 O, and a uniform background cancels any charge. Its O are matched to the perfect film's by the least movement, which also names any vacant site, and a distance from the defect is from the nearest of that site and its H. r²SCAN and LAK are meta-GGAs, and HSE06 is a screened hybrid. A shift is a core electron's binding energy, as XPS sees it, less its element's mean in the perfect cell. An initial-state shift has no hole, and is that of the depth of r²SCAN's 1s level, for the metals too. A shift with the hole comes from the cost in total energy of taking an electron from one atom's O 1s, In 3d, Ga 2p or Zn 2p shell and out of the cell, while the valence electrons relax, without spin, and the atoms and the other core electrons are held. That cost less the 1s level's depth is set against its mean over eight O, or two atoms of that metal, drawn at random from the perfect cell, and the difference is added to the initial-state shift. A defect's cell is aligned with the perfect one on the levels of the half of the atoms that lie furthest from the defect. The atoms described are any hydroxyl's O, the nearest metal to any H on metal and, where electrons are trapped, the nearby metal or pair of metals whose spheres gain most s electrons in r²SCAN. Beside an H, those must also match the metals that hold the electrons in our DFT code. If that leaves no O or no metal, the most changed one is added, which is that within 4 Å whose 1s level the defect moves most, up or down. In, Ga and Zn count as bonded to O within 2.65, 2.35 and 2.5 Å, and to H within 2.45, 2.2 and 2.25, and H to O within 1.3.", "film's_making": "The film is modelled by 7 cubic, periodic and stoichiometric cells of 168 atoms, with no surface and no hydrogen of their own. A learned potential cooled each from a melt, at 10 K/ps from 1,900 to 700 K, at no pressure. 1 more of this film's cells was dropped for beginning to crystallise. r²SCAN relaxed the cells to zero pressure, though a cube keeps a shear stress of about 1 GPa, and aged them: it put a vacancy (neutral, and +2) or a proton at each O, or a hydride beside each metal atom, relaxed, undid that and relaxed again, and kept any form that was over 0.04 eV lower with no O–O or metal–metal bond. A wider search can still find lower ones. A sputtered or ALD film isn't made so, and its structure may differ.", "known_errors": "An initial-state shift can have the wrong sign beside a defect: in our first 450 or so defects, r²SCAN's hole added 0.4 to 1.0 eV at a hydroxyl, and took 0.3 to 1.0 eV from a metal with trapped electrons, 0.2 ± 0.1 from a hydride's metal and 0.1 ± 0.2 from an O beside a vacancy. Beside a charged defect that was alone, with no free carriers, the shifts would be roughly 0.2 eV higher for each positive charge and lower for each negative one, which can be 100% of them, and that isn't added. The few drawn atoms leave the zero of the shifts with a hole unsure by about 0.04 eV, or 8% of a shift of 0.5 eV. In five defects' cells, a cutoff of 600 eV or four k-points moved r²SCAN's shifts by at most 0.01 eV, or 2% of their mean size. Between gases, such shifts were within about 5% of those of PySCF with all electrons, though each metal had only two or three gases. No larger cell was tried, and no second code has repeated a film.", "lab_check": "Against hydroxyls' measured O 1s shifts in eight crystalline hydroxides and oxyhydroxides, r²SCAN's were 14% (0.16 eV) off on average, mostly too small, which passes our bar of 25%. LAK's and HSE06's were 12% off. In amorphous InGaZnO₄, ZnGa₂O₄ and ZnAl₂O₄, seven separations of O 1s from a metal's line, less the same in that metal's own oxide, were 92% (0.23 eV) off in r²SCAN, which misses that bar, though the sources themselves scatter by 0.1 to 0.3 eV. The shifts of metal–metal bonds in GaSe and InSe had the right sign and were 33% too small, but are too few for a test. No shift at a vacancy or a hydride was checked.", "series": "XPS shifts: single H atoms in oxygen vacancies in amorphous In–Ga–Zn oxide (In:Ga:Zn = 3:1:2)", "cell": {"name": "cell 1, site 120", "atoms_with_no_defect": "In36 Ga12 Zn24 O96", "side_Å": 12.97, "film's_density_g/cm³": 6.19}, "charge": "+1", "hydrogen_is": "H on metal", "metals_about_the_vacant_site_in_the_perfect_film": "In2Zn2", "atoms_within_4_Å_of_the_defect_or_described_below,_by_their_numbers_in_this_cell,_xyz_in_Å": "the vacant site: -0.53 0.36 -0.01; H 167: 0.00 0.00 0.00; Zn 51: -1.16 -0.94 1.00; In 34: 1.05 0.95 -1.27; O 116: -2.38 0.86 0.91; In 25: -1.11 2.52 1.06; O 107: -2.22 -1.34 -0.96; Zn 64: -2.97 0.45 -0.90; O 144: 0.12 -0.44 -2.64; O 158: 0.59 2.83 -0.16; O 123: 0.24 -0.97 2.58; In 28: -0.52 -2.43 -1.44; O 103: 2.44 1.02 1.40; O 86: -0.12 1.71 2.66; Ga 40: 1.31 0.55 2.78; O 142: 2.93 0.09 -1.10; O 138: -0.72 -3.10 0.59; O 163: -2.46 1.74 -2.44; Zn 67: -1.30 0.58 -3.38; O 115: 1.41 -2.61 -2.05; O 140: -2.54 -1.51 2.41; Ga 44: 3.60 -0.20 0.61; O 91: -2.13 3.76 -0.28; Zn 48: 2.29 2.91 0.95; Zn 70: 1.68 -2.33 2.62", "atoms": [{"line": "O 1s of atom 138", "is": "the most changed O within 4 Å", "neighbours_(and_how_many_O_each_metal_has)": "Zn at 2.02 Å (4 O), In at 2.15 Å (5 O), In at 2.17 Å (6 O), Zn at 2.23 Å (5 O)", "from_the_defect_Å": 3.23, "in_the_perfect_film": "Zn at 1.98 Å (4 O), Zn at 2.02 Å (4 O), In at 2.18 Å (5 O), In at 2.27 Å (6 O)", "moved_from_there_Å": 0.11, "initial-state_shift_in_r²SCAN_eV": 0.01, "of_which_the_change_from_the_perfect_film_eV": -0.51, "shift_with_the_hole_eV": {"r²SCAN": -0.13, "LAK": -0.14, "HSE06": -0.15}}, {"line": "Zn 2p of atom 51", "is": "the nearest metal to an H on metal", "neighbours": "O at 2.05, 2.11, 2.18, 2.23 and 2.26 Å; H at 1.80 Å; nearest metal Zn at 2.86 Å", "from_the_defect_Å": 1.77, "in_the_perfect_film": "O at 1.96, 1.98, 1.99 and 2.02 Å; nearest metal In at 2.94 Å", "moved_from_there_Å": 0.35, "initial-state_shift_in_r²SCAN_eV": 0.51, "of_which_the_change_from_the_perfect_film_eV": 0.36, "shift_with_the_hole_eV": {"r²SCAN": 0.3, "LAK": 0.33, "HSE06": 0.29}}], "other_atoms_within_4_Å": {"columns": "the atom (and its neighbours), its distance from the defect in Å, its initial-state shift in r²SCAN, and the change in that from the perfect film, in eV", "rows": ["In 34 (4 O and 1 H, was 5 O) 1.90 0.31 0.30", "O 116 (In2Zn2, was In3Zn) 2.13 0.45 0.39", "In 25 (5 O, was 6 O) 2.48 -0.12 0.17", "O 107 (InZn3, was InZn2) 2.58 0.11 0.25", "Zn 64 (4 O) 2.60 0.44 0.21", "O 144 (In3Zn) 2.68 0.06 0.11", "O 158 (In3Zn) 2.71 0.28 0.17", "O 123 (InGaZn2) 2.76 0.35 0.04", "In 28 (5 O) 2.87 0.23 -0.02", "O 103 (Ga2Zn) 2.99 0.00 -0.12", "O 86 (In2Ga) 3.02 -0.10 -0.08", "Ga 40 (4 O) 3.13 -0.13 -0.10", "O 142 (In2Ga) 3.13 -0.31 -0.05", "O 163 (Zn4) 3.40 0.34 -0.08", "Zn 67 (4 O) 3.47 0.09 -0.03", "O 115 (In2Ga) 3.61 -0.30 -0.06", "O 140 (In2Zn2, was In2Zn) 3.66 0.20 0.30", "Ga 44 (4 O) 3.66 -0.29 -0.03", "O 91 (In3Zn, was In4) 3.77 0.06 0.34", "Zn 48 (4 O) 3.82 0.14 -0.06", "Zn 70 (4 O) 3.89 -0.11 0.01"]}, "initial-state_shifts_in_r²SCAN_of_the_cell's_95_O": {"mean_change_from_the_perfect_film_of_the_13_within_4_Å_eV": 0.05, "greatest_eV": {"here": 0.76, "at_the_same_sites_in_the_perfect_film": 0.81}, "number_over_+0.8_eV": {"here": 0, "at_the_same_sites_in_the_perfect_film": 1}}, "rough_addition_to_the_shifts_beside_the_defect_if_it_were_alone,_with_no_background_or_free_carriers,_as_a_point_charge_in_the_film's_calculated_static_permittivity_eV": 0.18, "mean_seconds_for_one_hole_on_16_vCPUs,_with_the_last_two_starting_from_r²SCAN's_orbitals": {"the start in PBEsol": 458, "r²SCAN": 706, "LAK": 840, "HSE06": 4782}, "run_times": ["r²SCAN ground state, with core levels and field gradients, in VASP, 2 runs (168 atoms): 529 to 1,036 s each on 16 vCPUs (AMD EPYC, Intel Xeon).", "single points with a core hole in r²SCAN, then LAK, then HSE06, in VASP, 2 runs (168 atoms): 4,157 to 9,421 s each on 16 vCPUs (AMD EPYC, Intel Xeon).", "LAK ground state, with core levels and field gradients, in VASP (168 atoms): 817 s on 16 vCPUs (AMD EPYC).", "HSE06 ground state, with core levels and field gradients, in VASP (168 atoms): 3,768 s on 16 vCPUs (AMD EPYC)."]}